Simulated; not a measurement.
{"formula": "Ba2Pt4InAs3", "space_group": "P-4m2", "property": "electric field gradients and quadrupole couplings", "method": {"name": "r²SCAN", "program": "dft", "known_error": "In our tests on 74 crystals, 83 quadrupole couplings of various elements lay typically 10% from the measured ones, and within 25% four times in five, though small ones can be far off."}, "notes": ["The gradients are for atoms at rest. Vzz is the tensor's principal value of largest size. A coupling is the size of eQVzz/h, for the isotope's tabulated quadrupole moment Q (Stone, IAEA, INDC(NDS)-0833, 2021). A site's number counts its element's sites in the structure's order.", "Spin–orbit coupling is left out, which can move the gradients at and beside Pt and In. In our tests it moved some heavy elements' by next to nothing, and Bi's in Bi₂Se₃ by over half."], "caution": "Some of these results are doubtful; see the notes after them.", "values": {"sites": {"Ba": {"Vzz_1e21_V_per_m2": 2.1, "asymmetry": 0.97, "isotope": "137Ba", "quadrupole_coupling_size_MHz": 12.0, "highest_NQR_line_MHz": 6.86}, "Pt1": {"Vzz_1e21_V_per_m2": null}, "Pt2": {"Vzz_1e21_V_per_m2": null}, "Pt3": {"Vzz_1e21_V_per_m2": null}, "In": {"Vzz_1e21_V_per_m2": -5.3, "asymmetry": 0.0, "isotope": "115In", "quadrupole_coupling_size_MHz": 98.8, "highest_NQR_line_MHz": 16.5}, "As1": {"Vzz_1e21_V_per_m2": -7.43, "asymmetry": 0.0, "Vzz_axis": "along c", "isotope": "75As", "quadrupole_coupling_size_MHz": 55.8, "highest_NQR_line_MHz": 27.9}, "As2": {"Vzz_1e21_V_per_m2": -2.27, "asymmetry": 0.31, "Vzz_axis": "at right angles to c", "isotope": "75As", "quadrupole_coupling_size_MHz": 17.1, "highest_NQR_line_MHz": 8.67}}}, "structure": {"cell": {"a": 4.582, "c": 10.368}, "sites": [["Ba", "2g", 0, 0.5, 0.2437], ["Pt", "1a", 0, 0, 0], ["Pt", "1b", 0.5, 0.5, 0], ["Pt", "2g", 0, 0.5, 0.634], ["In", "1c", 0.5, 0.5, 0.5], ["As", "1d", 0, 0, 0.5], ["As", "2g", 0, 0.5, 0.8817]], "relaxed_in": "r²SCAN", "starting_structure": "a calculated one from the Alexandria database"}, "ground_state": {"method": "r²SCAN", "program": "dft", "energy_above_hull_meV_per_atom": 136, "magnetic_order": "none"}, "notes_on_the_results": {"notes": ["In 10²¹ V/m², Vzz comes out as +8.83 (asymmetry 0.00) at Pt1, +6.97 (asymmetry 0.00) at Pt2 and +12.0 (asymmetry 0.39) at Pt3. That isn't given as a value, since it's what is left of large parts that cancel, on which our codes have disagreed.", "By Löwdin's projections, As1's p orbital along the axis of Vzz holds 1.23 electrons, and the two across it 1.11 each on average; As2's p orbital along the axis of Vzz holds 1.19 electrons, and the two across it 1.16 each on average. These counts move charge from anions to cations, so they compare only between sites with like neighbours, and to about 0.03 electron. In our tests an imbalance of under 0.2 electron followed the gradient poorly.", "At Ba and In, a coarser mesh of k-points may change the gradient by up to a quarter, or by 0.04 × 10²¹ V/m² where it is small.", "Where the asymmetry is near 1, Vzz's sign and axis say little."]}, "run_times": {"this_property": ["r²SCAN single point with electric field gradients, 2 runs (10 atoms): 18 s (1,800 k-points) and 21 s (864 k-points) on 16 vCPUs.", "r²SCAN single point (10 atoms, 384 k-points): 44 s on 4 vCPUs (Intel Xeon).", "Together these used 13 vCPU-minutes."]}}